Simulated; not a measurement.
{"formula": "Sc0.631In0.369N", "space_group": "Fm-3m", "property": "random alloy", "of": {"alloy": "Sc1-xInxN", "x": 0.369}, "method": {"name": "r²SCAN on a special quasirandom cell of 130 atoms, at 0 K and without the entropy of mixing; the gap is HSE06's without spin–orbit coupling, self-consistent on one k-point, plus what a dense mesh adds in the end members, and with degenerate band edges averaged", "program": "The DFT code, and icet 4.0 for the arrangement", "known_error": "In our tests on seven alloys with a gap and no moments, whose interaction parameters were between 0 and 0.25 eV, those lay 0.03 eV from measured or fitted values on average, usually above."}, "notes": ["The distances are means over each shared site's 6 nearest atoms.", "The formation energy is relative to hcp Sc (ferromagnetic in r²SCAN, unlike the real metal; the moments lower it by about 40 meV per atom), tetragonal In and N₂ molecules.", "Our list of phases has no other structure of this formula, so none was compared."], "values": {"band_gap_eV": null, "end_members_gaps_in_this_structure_eV": {"ScN": 0.92, "InN": 0.96}, "mixing_energy_meV_per_atom": 33.8, "interaction_parameter_eV_per_shared_site": 0.29, "formation_energy_eV_per_atom": -1.316, "density_g_per_cm3": 5.94, "volume_Å3_per_atom": 11.85, "volume_above_vegards_law_percent": 0.2, "mean_nearest_neighbour_distances_Å": {"Sc–N": 2.26, "In–N": 2.31}}, "structure": {"cell": {"a": 4.559}, "sites": [[{"Sc": 0.631, "In": 0.369}, "4a", 0, 0, 0], ["N", "4b", 0.5, 0.5, 0.5]], "relaxed_in": "r²SCAN", "starting_structure": "one between the relaxed ScN and InN, both begun in the structure of ScN, which is a measured one from the Crystallography Open Database"}, "ground_state": {"method": "r²SCAN", "program": "dft", "energy_above_hull_meV_per_atom": 96}, "notes_on_the_results": {"notes": ["Its gap in HSE06 has no value. Taken as they stand, this cell's levels give 2.48 eV, but that is 0.9 eV above the line between the end members' gaps, and so small a cell probably lacks the clusters that would narrow it.", "Among measured and predicted phases the hull is of ScN (Fm-3m) and InN (P6_3mc), and lies 62 meV per atom below the end members in this structure, from which the mixing energy is taken.", "The structure is the supercell's average, in ScN's symmetry, and the atoms lie up to 0.10 Å from its sites. A learned potential took the relaxation's first steps, and DFT finished it."]}, "run_times": {"this_property": ["r²SCAN single point, 10 runs (2 atoms): from 2 s (7×7×7 k-mesh, spin-polarised) to 6 s (520 k-points) on 4 vCPUs (AMD EPYC), summing to 34 s.", "r²SCAN relaxation, 4 runs (2 atoms): from 2 s (9×9×9 k-mesh, 4 steps) to 6 s (7×7×7 k-mesh, 7 steps) on 4 vCPUs (AMD EPYC), summing to 17 s.", "r²SCAN relaxation (130 atoms, 2×2×2 k-mesh, 4 steps): 1.9 min on 16 vCPUs (AMD EPYC).", "r²SCAN single point with band energies, 8 runs (2 atoms): from 2 s (10×10×10 k-mesh, bands at 12 k-points) to 5 s (65 k-points, bands at 5 k-points) on 4 vCPUs (AMD EPYC), summing to 31 s.", "r²SCAN single point with band energies (130 atoms, 1 k-point, bands at 4 k-points): 43 s on 16 vCPUs (AMD EPYC).", "The learned potential PET-MAD, first guess at the structure, which DFT may not use (2 atoms): 15 s on 4 vCPUs (AMD EPYC).", "The learned potential PET-MAD, relaxations of the shaken end members, with the choice of their supercell (130 atoms): 32 s on 4 vCPUs (Intel Xeon).", "HSE06 single point with band energies, 4 runs (2 atoms, bands at 5 k-points): from 7 s (65 k-points) to 11 s (9×9×9 k-mesh) on 16 vCPUs (AMD EPYC), summing to 35 s.", "icet and the learned potential PET-MAD, search for a special quasirandom structure, and its relaxation to start DFT from (130 atoms): 31 s on 4 vCPUs (Intel Xeon).", "r²SCAN+SOC single point with band energies, 2 runs (2 atoms, 65 k-points, bands at 5 k-points): 5 to 7 s each on 4 vCPUs (AMD EPYC).", "HSE06 single point with unfolded bands (130 atoms, 1 k-point, bands at 2 k-points): 30 min on 16 vCPUs (AMD EPYC).", "Together these used 8.9 vCPU-hours.", "Its runs, timed or not, include those on its pure end members."]}}